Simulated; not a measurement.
{"formula": "Sc3Hf", "space_group": "Imm2", "property": "Bader charges", "method": {"name": "r²SCAN, with Bader's analysis of the density", "program": "our DFT code", "known_error": "In our tests on over 100 crystals, our DFT code's and VASP's mean charges of an element differed by 0.01 e in the median, and by about 0.3 e at most, in perchlorates, where our DFT code's match a calculation with all the electrons."}, "notes": ["A Bader charge is not an oxidation state: in a salt it's usually smaller, and in an alloy it also counts how the atoms share the space.", "Our own script averages the atoms' charges, and gives any maximum of the density on a bond between two like atoms of a non-metal or metalloid to those atoms.", "Electrons between the atoms, as in an electride, count as an atom's unless the density has a maximum there.", "The values leave out spin–orbit coupling."], "caution": "The crystal's structure or ground state is in some doubt; see the notes after the results.", "structure": {"cell": {"a": 3.26, "b": 10.323, "c": 5.694}, "sites": [["Sc", "2a", 0, 0, 0], ["Sc", "4d", 0, 0.2454, 0.3288], ["Hf", "2b", 0, 0.5, 0.9959]], "relaxed_in": "r²SCAN", "starting_structure": "a calculated one from the Alexandria database"}, "values": {"mean_charges_e": {"Sc": 0.9, "Hf": -2.7}, "mean_basin_volumes_Å3": {"Sc": 16.6, "Hf": 46.0}}, "ground_state": {"method": "r²SCAN", "program": "our DFT code", "energy_above_hull_meV_per_atom": 38, "magnetic_order": "ferromagnetic"}, "notes_on_the_results": {"notes": ["The remaining notes are on the crystal's structure and ground state.", "DFT often gives a metal weak moments that the real one lacks, so this one's may not be real."]}, "run_times": {"this_property": ["Our DFT code, r²SCAN single point with Bader charges (4 atoms, 2,304 k-points, spin-polarised): 58 s on 16 vCPUs (AMD EPYC)."]}}